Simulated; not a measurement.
{"formula": "C14H16N6O2", "space_group": "Cc", "property": "band gap", "method": {"name": "HSE06, without phonons or spin–orbit coupling, but for the values that name the coupling", "program": "dft", "known_error": ""}, "structure": {"cell": {"a": 24.484, "b": 7.435, "c": 8.117, "beta": 106.93}, "sites": [["C", "4a", 0, 0.0245, 0], ["C", "4a", 0.0283, 0.3751, 0.4935], ["C", "4a", 0.0513, 0.0508, 0.4638], ["C", "4a", 0.0963, 0.0315, 0.9232], ["C", "4a", 0.1321, 0.1082, 0.3994], ["C", "4a", 0.1868, 0.0997, 0.3554], ["C", "4a", 0.223, 0.3546, 0.9754], ["C", "4a", 0.2291, 0.3369, 0.8114], ["C", "4a", 0.2808, 0.2728, 0.7967], ["C", "4a", 0.3131, 0.247, 0.1043], ["C", "4a", 0.3234, 0.2271, 0.9443], ["C", "4a", 0.3513, 0.2652, 0.4339], ["C", "4a", 0.3565, 0.1961, 0.2666], ["C", "4a", 0.4724, 0.0978, 0.862], ["H", "4a", 0.0097, 0.1546, 0.0633], ["H", "4a", 0.1064, 0.4363, 0.3058], ["H", "4a", 0.1022, 0.1742, 0.9117], ["H", "4a", 0.1824, 0.0179, 0.2408], ["H", "4a", 0.1835, 0.4051, 0.9932], ["H", "4a", 0.201, 0.2336, 0.3314], ["H", "4a", 0.1941, 0.3715, 0.6996], ["H", "4a", 0.2202, 0.038, 0.46], ["H", "4a", 0.2879, 0.26, 0.6716], ["H", "4a", 0.3092, 0.3239, 0.4136], ["H", "4a", 0.3591, 0.1581, 0.5301], ["H", "4a", 0.3645, 0.1784, 0.9385], ["H", "4a", 0.3833, 0.3692, 0.486], ["H", "4a", 0.4461, 0.1002, 0.5058], ["H", "4a", 0.4654, 0.459, 0.3802], ["H", "4a", 0.4845, 0.4364, 0.0843], ["O", "4a", 0.099, 0.4575, 0.7208], ["O", "4a", 0.459, 0.1951, 0.7344], ["N", "4a", 0.0469, 0.4923, 0.6132], ["N", "4a", 0.0616, 0.2303, 0.4651], ["N", "4a", 0.1109, 0.2673, 0.4253], ["N", "4a", 0.2637, 0.3121, 0.1191], ["N", "4a", 0.3958, 0.0897, 0.2469], ["N", "4a", 0.4392, 0.0408, 0.387]], "relaxed_in": "r²SCAN+rVV10", "starting_structure": "a measured one from the Crystallography Open Database"}, "values": {"band_gap_eV": 3.57, "gap_type": "direct", "valence_top_at": "Γ", "conduction_bottom_at": "Γ", "least_direct_gap_eV": 3.57, "band_gap_with_spin_orbit_eV": 3.57}, "ground_state": {"method": "r²SCAN+rVV10", "program": "dft", "energy_above_hull_meV_per_atom": 278, "band_gap_eV": 2.71, "magnetic_order": "none"}, "notes_on_the_results": {"notes": ["Spin–orbit coupling doesn't change the gap in r²SCAN on this structure, and so is taken not to change HSE06's."]}, "run_times": {"this_property": ["HSE06 single point with band energies (76 atoms, 15 k-points, bands at 5 k-points): 59 s on 32 vCPUs (Intel Xeon).", "r²SCAN single point, 2 runs (76 atoms): 24 s (15 k-points) and 46 s (60 k-points) on 16 vCPUs (Intel Xeon).", "r²SCAN single point with band energies, 2 runs (76 atoms, 15 k-points): 13 s (bands at 5 k-points) and 89 s (bands at 51 k-points) on 16 vCPUs.", "r²SCAN+SOC single point with band energies (76 atoms, 15 k-points, with a search for the band edges over many further k-points): 6.3 min on 16 vCPUs (Intel Xeon).", "Together these used 3.0 vCPU-hours.", "Of these, the runs added for a study of the band edges with spin–orbit coupling (methods run: r²SCAN, r²SCAN+SOC) used 2.4 vCPU-hours.", "A calculation may also rest on runs that weren't added for it."]}}